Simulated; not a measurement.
{"formula": "NaSrMnH6", "space_group": "F-43m", "property": "effective masses", "method": {"name": "r²SCAN without spin–orbit coupling or phonons, as the bare bands' conductivity masses, averaged over each edge's carriers at 300 K", "program": "The DFT code and BoltzTraP2 26.3.1"}, "notes": ["The distance to the next band is the least at one k-point, among the states within 0.1 eV of the edge.", "The masses are averaged over magnetic domains.", "The moments are held in their order, which a real crystal may have lost at 300 K. Another order, even of nearly the same energy, can halve or double a heavy mass.", "The remaining notes are on the crystal's structure and ground state.", "r²SCAN can choose the wrong magnetic order, or give one to a crystal that really has none."], "caution": "Some of these results are doubtful; see the notes after them.", "structure": {"cell": {"a": 7.4}, "sites": [["Na", "4a", 0, 0, 0], ["Sr", "4b", 0.5, 0.5, 0.5], ["Mn", "4c", 0.25, 0.25, 0.25], ["H", "24g", 0.0277, 0.25, 0.25]], "relaxed_in": "r²SCAN", "starting_structure": "a calculated one, made by putting other elements into a structure from the Materials Project or the Crystallography Open Database and relaxing it with the learned potential PET-OMat"}, "values": {"electron_mass_mₑ": 3.4, "electron_density_of_states_mass_mₑ": 5.4, "effective_density_of_conduction_states_at_300_K_per_cm3": 3.2e+20, "distance_to_the_next_conduction_band_of_its_spin_eV": 0.0, "hole_mass_mₑ": 11, "hole_density_of_states_mass_mₑ": 11, "effective_density_of_valence_states_at_300_K_per_cm3": 9.7e+20, "distance_to_the_next_valence_band_of_its_spin_eV": 1.3}, "ground_state": {"method": "r²SCAN", "program": "dft", "energy_above_hull_meV_per_atom": 0, "magnetic_order": "antiferromagnetic"}, "notes_on_the_results": {"notes": ["Two bands of one spin meet at the conduction bottom, to within 5 meV.", "HSE06 puts a band edge in another valley, so the masses may differ from these.", "The gap of these bands, 0.77 eV, is well under HSE06's, 2.71, but HSE06 can overstate the gaps of such compounds, so either may be the nearer.", "The magnetic cell is twice as large as the crystal's primitive cell. That folds the bands, so the next band can be the same one, brought from another wavevector.", "The remaining notes are on the crystal's structure and ground state.", "In its magnetic order, a distortion strains the crystal by up to 2.4% and shifts atoms by up to 0.05 Å, which is averaged out in the structure that is given.", "Without a U, the gap in r²SCAN of a compound with moments on an open d shell can be several times too narrow."], "on_the_method": {"known_error": "We have no test on magnets or on bands as narrow as its electrons' and holes', whose masses depend strongly on the functional, and whose real carriers often hop as small polarons."}}, "run_times": {"this_property": ["r²SCAN single point with band energies, 5 runs (18 atoms, 245 k-points, spin-polarised): from 11 s (bands at 36 k-points) to 31 s (bands at 320 k-points) on 16 vCPUs (AMD EPYC), summing to 96 s.", "BoltzTraP2, band interpolation and Boltzmann transport (18 atoms, 8 bands, 164 irreducible k-points): 6 s on 4 vCPUs (AMD EPYC).", "Together these used 26 vCPU-minutes."]}}